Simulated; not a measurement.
{"formula": "BaLa4Si3O13", "space_group": "P6_3", "property": "piezoelectric response", "method": {"name": "r²SCAN, from the Berry phases and stresses of strained cells, the Born charges and the vibrations at Γ, at 0 K", "program": "dft", "known_error": "In our tests of r²SCAN on three crystals like wurtzite, d₃₃ was 2 to 20% from the measured one, and a soft crystal's coefficients, or those whose electrons' and atoms' parts largely cancel, can be much further off."}, "notes": ["The coefficients are the independent ones of one domain, in Voigt's notation, with x along a and y in the plane of a and b. e is for a held strain, and d for a free crystal. Both change sign in the inverted crystal.", "The remaining notes are on the crystal's structure and ground state.", "The gap in r²SCAN is typically 20 to 30% too narrow, by our tests."], "values": {"largest_longitudinal_e_C_per_m2": 0.21, "largest_longitudinal_d_pC_per_N": 2.1, "largest_shear_d_pC_per_N": null, "size_of_hydrostatic_d_pC_per_N": 0.1, "largest_longitudinal_g_mV_m_per_N": 11.9, "largest_thickness_coupling_k2_percent": 0.1, "largest_shear_thickness_coupling_k2_percent": 0.7, "largest_clamped_film_e31f_C_per_m2": 0.54, "largest_harvesting_figure_GPa": null, "e_C_per_m2": {"e14": 0.37, "e15": 0.27, "e31": 0.1, "e33": -0.19}, "d_pC_per_N": null, "elastic_constants_GPa": {"C11": 193, "C12": 85.7, "C13": 82.1, "C33": 206, "C44": 50.6}}, "structure": {"cell": {"a": 9.77, "c": 7.351}, "sites": [["Ba", "2b", "1/3", "2/3", 0.0004], ["La", "2b", "1/3", "2/3", 0.4985], ["La", "6c", 0.0113, 0.2422, 0.753], ["Si", "6c", 0.0267, 0.3941, 0.2489], ["O", "2a", 0, 0, 0.2411], ["O", "6c", 0.0771, 0.3275, 0.4265], ["O", "6c", 0.0962, 0.3453, 0.0733], ["O", "6c", 0.1129, 0.5858, 0.2716], ["O", "6c", 0.1639, 0.6884, 0.7281]], "relaxed_in": "r²SCAN", "starting_structure": "a guess, made by putting other elements into another crystal's structure, and relaxing or resizing it with learned potentials"}, "ground_state": {"method": "r²SCAN", "program": "dft", "energy_above_hull_meV_per_atom": 0, "magnetic_order": "none"}, "notes_on_the_results": {"notes": ["Strain coefficients, for a free crystal, as calculated but too unsure to count: d₁₄ = 7.4, d₁₅ = 5.3, d₃₁ = 0.8 and d₃₃ = −1.5 pC/N.", "The longitudinal e is largest in size along any direction 60° from c, at +0.21 C/m². Of that, −0.01 comes from the electrons with the atoms held, and +0.22 from the atoms' shifts, to which the vibration at 37 cm⁻¹ (56% La and 33% O, by kinetic energy) gives +0.13.", "A plate's most nearly longitudinal thickness vibration has a coupling k² of up to 0.1%, with the plate's normal along c. Along it, the static permittivity with the cell held is 14.6, and the stiffness against stretching is 206 GPa. A shear thickness vibration's k² is up to 0.7%, with the normal along any direction normal to c. Its motion is along (x, y, z) = (0.00, 0.00, 1.00) if the normal lies along x, with an e of 0.27 C/m² in size and a stiffness at zero field of 50.6 GPa. The static permittivity along that normal is 23.2.", "In a film that its substrate holds in the plane, the transverse coefficient e₃₁,f, which is the charge on its faces for a stretch in the plane, is up to 0.54 C/m² in size, with the film's normal along any direction 66° from c. With that normal, e₃₁,f is −0.54 C/m² for a stretch along (x, y, z) = (−0.34, −0.54, 0.77) if the normal lies between x and z, against +0.15 for one across that. Of the −0.54, +0.01 comes from the electrons with the atoms held, and −0.55 from the atoms' shifts, to which the vibration at 37 cm⁻¹ (56% La and 33% O, by kinetic energy) gives −0.42. Its square over the permittivity is too unsure to count as a result, since a small error in the forces would change that by more than a quarter.", "The strain coefficients d are too unsure to count one by one, since together they would change by more than a quarter with C₁₁, C₂₂, … C₆₆ each 1 GPa stiffer and the vibrations stiffer by their likely error. Most of that change comes from the vibrations, the lowest of which is at 37 cm⁻¹. So stiffened, the largest shear coefficient would be 5.3 pC/N. The largest longitudinal d is less sensitive, and is 2.1 pC/N in size, with the field along any direction 59° from c. A plate's largest voltage coefficient g is less sensitive, and is 11.9 mV m/N in size, with the field along c. The hydrostatic coefficient, which is the polarisation that an equal pressure on all sides gives, is less sensitive, and is 0.1 pC/N in size. For a field along the polar axis, in whichever sense gives the larger result, the least of the three principal strain coefficients is −0.8 pC/N. That is no further from zero than its error of 0.8 pC/N, so its sign isn't settled.", "Those oversensitive figures came out as follows: e₃₁,f²/ε 1.5 GPa and the largest shear coefficient 7.4 pC/N."]}, "run_times": {"this_property": ["r²SCAN DFPT Γ-point phonons, permittivity and Born charges with their ground state (42 atoms, 3×3×3 k-mesh, further k-points of its own for the field's response): 4.2 min on 16 vCPUs (Intel Xeon).", "r²SCAN single point with Berry-phase polarisation, 3 runs (42 atoms, 36 k-points): 91 to 94 s each on 4 vCPUs (Intel Xeon), summing to 4.6 min.", "r²SCAN single point with Berry-phase polarisation, 2 runs (42 atoms, 36 k-points): 32 to 66 s each on 16 vCPUs (Intel Xeon).", "Together these used 1.9 vCPU-hours."]}}